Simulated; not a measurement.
{"formula": "NaAlO2", "space_group": "R-3m", "property": "lattice thermal conductivity", "of": {"temperature_K": 300}, "method": {"name": "the phonons' Boltzmann equation with three-phonon, four-phonon and isotope scattering, and wave-like tunnelling between branches, on forces from r²SCAN", "program": "Our DFT code, phono3py 4.13 and FourPhonon 1.3, with our own scripts for the force constants", "known_error": "In our test of r²SCAN near 300 K on 44 crystals that are bonded in three dimensions, it lay typically 13% above single crystals' measured values and 50% above polycrystals', and one in ten was off by a factor of 2."}, "notes": ["The conductivity is a mean over directions, for the perfect lattice as it is at 0 K, whether or not that survives to this temperature.", "The force constants were fitted to the forces in 108 randomly displaced supercells, with Born charges found by perturbation theory in our DFT code with r²SCAN.", "The strongest bonds set the cubic forces' share, which says little of a loosely held atom.", "The carriers' medians are weighted by the heat that each mode carries, and that of the free path needn't be the product of the other two. These medians follow whichever modes still carry the heat, so more scattering can raise them.", "The carriers' speed along a direction is only its part that way, and the figures that name no direction are of the mean.", "Branches are counted from the lowest at each wavevector.", "The phonons' mesh has 3,969 wavevectors, and a listed mode's share of the heat is that of all its equivalent wavevectors together. The modes nearest Γ also stand for the longer waves that the mesh misses, so their shares, and those of the lowest frequencies, depend on the mesh.", "Tunnelling between branches is in the conductivity, and is left out of the shares of the heat and of the medians.", "The grains' walls are taken to scatter every phonon. The values by axis within one grain include tunnelling.", "The crystal is taken as perfectly ordered, and any mixing of its elements on one kind of site, as in a solid solution, would usually lower the conductivity, and greatly if their masses differ widely.", "Wavevectors q are in the reciprocal axes of the conventional cell.", "The remaining notes are on the crystal's structure and ground state.", "The measured crystal that matches it was made under high pressure, and may be only metastable at normal pressure.", "A real form can lie above another if it is made at high pressure or temperature. DFT can also misrank two forms, as r²SCAN puts rutile above anatase, and hcp Co above bcc.", "The gap in r²SCAN is typically 20 to 30% too narrow, by our tests."], "structure": {"cell": {"a": 2.865, "c": 15.842}, "sites": [["Na", "3a", 0, 0, 0], ["Al", "3b", 0, 0, 0.5], ["O", "6c", 0, 0, 0.2298]], "relaxed_in": "r²SCAN", "starting_structure": "a measured one from the Crystallography Open Database"}, "values": {"conductivity_W_per_m_K": 23, "conductivity_by_axis_W_per_m_K": {"a": 28, "b": 28, "c": 13}, "isotopically_pure_conductivity_W_per_m_K": 23, "conductivity_in_100_nm_grains_W_per_m_K": 17, "conductivity_by_axis_within_one_100_nm_grain_W_per_m_K": {"a": 22, "b": 22, "c": 8.2}, "frequency_below_which_heat_is_carried_in_100_nm_grains_cm-1": {"50%": 230, "90%": 441}, "percent_of_heat_by_the_lowest_three_branches_in_100_nm_grains": 58, "lattice_thermal_diffusivity_mm2_per_s": 7.2, "isochoric_heat_capacity_MJ_per_m3_K": 3.17, "heat_carriers": {"median_free_path_nm": 14, "median_speed_km_per_s": 4.9, "median_lifetime_ps": 3.4, "percent_of_heat_capacity_that_carries_half_the_heat": 5.1}, "heat_carriers_along_the_best_direction": {"median_speed_km_per_s": 3.5, "median_lifetime_ps": 2.8, "percent_of_heat_capacity_that_carries_half_the_heat": 4.2}, "heat_carriers_along_the_worst_direction": {"median_speed_km_per_s": 4.2, "median_lifetime_ps": 7.1, "percent_of_heat_capacity_that_carries_half_the_heat": 0.46}, "frequency_below_which_heat_is_carried_cm-1": {"50%": 194, "90%": 404}, "percent_of_heat_by_frequency_cm-1": {"0 to 50": 5, "50 to 100": 18, "100 to 150": 14, "150 to 200": 15, "200 to 250": 13, "250 to 300": 10, "300 to 350": 8, "350 to 400": 7, "400 to 450": 3, "450 to 500": 2, "over 500": 5}, "percent_of_heat_by_branch": {"1": 14, "2": 27, "3": 24, "4": 9, "5": 10, "6": 5, "7 to 12": 9}, "modes_that_carry_the_most_heat": [{"branch": 3, "at": "q = (1/21, 0, 0)", "equivalent_wavevectors": 6, "frequency_cm-1": 63, "speed_km_per_s": 9.6, "lifetime_ps": 34, "percent_of_heat": 4.0}, {"branch": 2, "at": "q = (1/21, 0, 0)", "equivalent_wavevectors": 6, "frequency_cm-1": 38, "speed_km_per_s": 5.8, "lifetime_ps": 58, "percent_of_heat": 2.5}, {"branch": 2, "at": "q = (0, 1/21, 1/3)", "equivalent_wavevectors": 6, "frequency_cm-1": 57, "speed_km_per_s": 6.0, "lifetime_ps": 53, "percent_of_heat": 2.3}, {"branch": 2, "at": "q = (1/21, 0, 1/3)", "equivalent_wavevectors": 6, "frequency_cm-1": 57, "speed_km_per_s": 5.9, "lifetime_ps": 52, "percent_of_heat": 2.2}, {"branch": 3, "at": "q = (0, 0, 1/3)", "equivalent_wavevectors": 2, "frequency_cm-1": 62, "speed_km_per_s": 8.7, "lifetime_ps": 49, "percent_of_heat": 2.0}, {"branch": 3, "at": "q = (0, 1/21, 1/3)", "equivalent_wavevectors": 6, "frequency_cm-1": 79, "speed_km_per_s": 8.3, "lifetime_ps": 12, "percent_of_heat": 1.0}, {"branch": 3, "at": "q = (1/21, 1/21, 0)", "equivalent_wavevectors": 6, "frequency_cm-1": 106, "speed_km_per_s": 9.0, "lifetime_ps": 11, "percent_of_heat": 0.9}, {"branch": 3, "at": "q = (1/21, 1/21, 1/3)", "equivalent_wavevectors": 12, "frequency_cm-1": 115, "speed_km_per_s": 8.7, "lifetime_ps": 6.0, "percent_of_heat": 0.9}], "heat_capacity_weighted_anharmonic_linewidth_percent_of_frequency": 1.1, "cubic_forces_at_classical_thermal_displacements_percent_of_harmonic": 13, "four_phonon_percent_of_heat_carrying_phonons_scattering": 7, "tunnelling_percent_of_conductivity": 1}, "ground_state": {"method": "r²SCAN", "program": "our DFT code", "energy_above_hull_meV_per_atom": 29, "magnetic_order": "none"}, "repeats": [{"of": "the phonons' Boltzmann equation", "report": ["Lattice thermal conductivity at 300 K: 22.8 W/(m K), as a mean over directions. phono3py solved the phonons' Boltzmann equation with three-phonon and isotope scattering, and FourPhonon's rates of four-phonon scattering. The force constants were fitted to the forces of VASP's r²SCAN in 108 randomly displaced supercells, with Born charges found by perturbation theory in our DFT code with r²SCAN. VASP repeated the displaced supercells, on our DFT code's structure, and its restoring forces differ by 0.8%. The whole fit was made again, to its forces alone.", "It is 27.7 in the plane of a and b, and 12.9 along c.", "The heat capacity is 3.16 MJ/(m³ K). In displacements as large as classical thermal motion's, the cubic forces are 13% of the harmonic ones. The strongest bonds set that figure, which says little of a loosely held atom. Over all the modes, most of which carry little heat, the phonons' widths are on average 1.1% of their frequencies. Four-phonon collisions make 7% of the scattering of those that carry the heat.", "Half of the heat is carried by phonons below 195 cm⁻¹, and nine tenths below 405, in a spectrum that reaches 824. Half is carried by free paths of over 14 nm, in modes that hold 5.1% of the heat capacity. Half is carried by phonons that are faster than 4.9 km/s, and half by those that live longer than 3.4 ps. These medians follow whichever modes still carry the heat, so more scattering can raise them. Those figures are of the mean over directions. In the worst one, half of the heat is carried by modes that hold 0.47% of the heat capacity, and the carriers' velocities have a median component that way of 4.2 km/s, and their lifetimes a median of 6.9 ps. In the best, those are 4.1%, 3.6 km/s and 2.8 ps.", "It would be 8% higher without four-phonon scattering, the same with one isotope of each element, and 5% lower by relaxation times, which treat every collision as resisting the flow. Tunnelling between modes gives 1% of it, or 0.24 W/(m K), which is left out of the shares of the heat above. Our own correction for the longest sound waves, which phono3py's mesh samples poorly, gives 7% of it. In grains of 100 nm, whose walls scatter every phonon, it is 17.1 W/(m K), or 75% as much.", "Any Born charges are our DFT code's, and the same programs solved the Boltzmann equation for both."], "run_times": {"this_calculation": ["phono3py and FourPhonon, phonon Boltzmann transport with three-phonon scattering and randomly sampled four-phonon processes, after a fit of force constants to given forces (4 atoms, 3,969 three-phonon q-points): 3.8 min on 16 vCPUs (Intel Xeon)."]}}], "notes_on_the_results": {"notes": ["The conductivity would be 8% higher without four-phonon scattering, and 5% lower in the relaxation-time approximation.", "Our own correction for the longest sound waves, which phono3py's mesh samples poorly, gives 7% of the conductivity.", "By the fitted force constants, the lowest optical mode at Γ is 209 cm⁻¹, moving the atoms mostly perpendicular to c, with 71% of its kinetic energy on Na and 20% on Al; and the lowest mode of the waves that double the cell, at q = (0, 0, 3/2), is 115 cm⁻¹, moving the atoms mostly perpendicular to c, with 52% of its kinetic energy on Al and 48% on O. A mode can be low because its atoms are heavy, so these shares needn't show which atom is held most loosely.", "A separate calculation of its harmonic spectrum, by frozen waves, found no imaginary mode at its own wavevectors.", "The remaining notes are on the crystal's structure and ground state.", "The crystal lies 29 meV per atom above another structure of this formula, one from the Materials Project in space group Pna2_1."]}, "run_times": {"this_property": ["Our DFT code, r²SCAN single point, 112 runs: from 4 s (16 atoms, 18 k-points) to 12 s (32 atoms, 24 k-points) on 4 vCPUs (AMD EPYC), summing to 12 min.", "Our DFT code, r²SCAN DFPT permittivity and Born charges with their ground state (4 atoms, 256 k-points, further k-points of its own for the field's response): 7 s on 4 vCPUs (AMD EPYC).", "phono3py and FourPhonon, phonon Boltzmann transport with three-phonon scattering and randomly sampled four-phonon processes, after a fit of force constants to given forces (4 atoms, 3,969 three-phonon q-points): 3.8 min on 16 vCPUs (Intel Xeon)."]}}